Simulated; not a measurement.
{"formula": "NaInNpCl6", "space_group": "P-31c", "property": "refractive index and optical absorption", "method": {"name": "r²SCAN+rVV10 by independent particles, moved to HSE06's gap, without excitons, local fields, phonons or spin–orbit coupling", "program": "dft", "known_error": "We have no test on magnets, and in our tests on 54 other crystals with direct gaps over 1.2 eV, it missed the refractive index measured below the gap by 3% on average."}, "notes": ["In a magnet one shift for all transitions is crude, and those within an ion's own shell, which colour many such crystals, are missing. With Np, spin–orbit coupling could lower the edge by anything from almost nothing to about 1.2 eV, and no value from this spectrum is corrected for that. If p, d or f levels of Np form a band edge, spin–orbit coupling mixes them, which can brighten a weak or forbidden transition, though not one that parity forbids. r²SCAN+rVV10 misplaces the f levels of Np, so the transitions from or to them are unreliable.", "Spin–orbit coupling, which is left out, splits a partly filled f shell, and may change the gap and this spectrum markedly.", "The onsets share the error of HSE06's gap. We have no test on such magnets, and in our tests on four magnetic dioxides of actinides HSE06 missed the measured gap by 0.3 eV on average.", "Coordinates of k are in the reciprocal axes of the conventional cell.", "The remaining notes are on the crystal's structure and ground state.", "A partly filled 5f shell has several states in r²SCAN, and a calculation can end in one that is up to 0.1 eV per atom above the lowest, with another gap and another ranking of the magnetic orders.", "The ground state's moments on neptunium are the spins alone, without the orbital moments that spin–orbit coupling brings. The real moments on neptunium, and their order, may be quite different, or they may vanish.", "r²SCAN puts the filled 5f levels of neptunium too high and the empty ones too low, so the real gap may be much wider than r²SCAN's, as it was by 1.5 to 2 eV in our tests of three dioxides.", "r²SCAN+rVV10 can choose the wrong magnetic order, or give one to a crystal that really has none."], "caution": "The crystal's structure or ground state is in some doubt; see the notes after the results.", "values": {"refractive_index_at_long_wavelengths": 1.9, "electronic_permittivity": 3.59, "refractive_index_at_589_nm": 2.25, "refractive_index_at_589_nm_by_polarisation": {"across c": 2.23, "along c": 2.27}, "birefringence_at_long_wavelengths": 0.006, "birefringence_at_589_nm": 0.032, "abbe_number": null, "onset_of_direct_absorption_at_1_per_μm_eV": 2.16, "onset_above_band_gap_eV": 0.15, "onset_of_direct_absorption_at_10_per_μm_eV": 2.22, "direct_absorption_at_589_nm_per_μm": 0, "efficiency_of_an_ideal_solar_cell_0.5_μm_thick_by_direct_absorption_percent": 14.0}, "structure": {"cell": {"a": 7.039, "c": 12.836}, "sites": [["Na", "2c", "1/3", "2/3", 0.25], ["In", "2b", 0, 0, 0], ["Np", "2d", "2/3", "1/3", 0.25], ["Cl", "12i", 0.0172, 0.3749, 0.6332]], "relaxed_in": "r²SCAN+rVV10", "starting_structure": "a calculated one from the Alexandria database"}, "ground_state": {"method": "r²SCAN+rVV10", "program": "dft", "energy_above_hull_meV_per_atom": 118, "magnetic_order": "ferromagnetic", "kind_of_order_is_decided_in_this_method": false}, "notes_on_the_results": {"notes": ["Every transition is moved up by 0.86 eV, which makes the least direct gap 2.16 eV, as in HSE06. The band gap in HSE06 is 2.01 eV, and without a phonon or the flip of a spin nothing is absorbed between the two.", "The transition across r²SCAN+rVV10's least direct gap, at a point near k = (0.33, 0.33, 0.45), is weak: its Kane energy 2|p|²/m is 0.03 eV, as a mean over polarisations (0.04 across c and 0.00 along c). That is summed over the 2 transitions within about 0.03 eV of the lowest. The first transition at that point whose mean Kane energy is 1 eV or more lies 2.80 eV higher. But absorption is strong just above that gap, so the transition across the least direct gap doesn't describe the edge.", "Up to 9 eV, the mean ε₂, smoothed by 0.1 eV, has 5 peaks, of which the lowest in energy and the most prominent are 2.4 at 2.3 eV, 0.88 at 3.4 eV, 4.5 at 5.8 eV and 3.5 at 7.7 eV.", "The mean index doesn't rise from 656 nm to 486, where it is 2.06 and 1.65, so it has no Abbe number.", "Sunlight (AM1.5G) offers 14.3 mA/cm² above the band gap of 2.01 eV, of which a film 500 nm thick on a mirror, with no reflection at its front, absorbs 8.9 by direct transitions. With only the radiative loss of a perfect absorber with that gap, a film's efficiency would be 14.0%.", "The remaining notes are on the crystal's structure and ground state.", "The magnetic order is undecided, since the lowest states are too close to rank with confidence. The spins lie 7.0 Å or more apart and hardly couple, so they would be paramagnetic at all but the lowest temperatures."]}, "run_times": {"this_property": ["HSE06 single point with band energies (18 atoms, 18 k-points, bands at 4 k-points, spin-polarised): 5.5 min on 16 vCPUs (AMD EPYC).", "HSE06 single point with band energies (18 atoms, 18 k-points, bands at 4 k-points, spin-polarised): 6.3 min on 32 vCPUs (Intel Xeon).", "PBEsol+U single point, 2 runs (18 atoms, 2×2×2 k-mesh, spin-polarised): 15 to 31 s each on 4 vCPUs (AMD EPYC).", "PBEsol+U search for the lowest filling of the orbitals (18 atoms, 2×2×2 k-mesh, spin-polarised, light settings): 8.0 min on 4 vCPUs (AMD EPYC).", "r²SCAN+rVV10 single point with independent-particle optics, 2 runs (18 atoms, 75 k-points, spin-polarised): 48 s (1 k-point for the optics, 53 empty bands) and 4.8 min (120 empty bands, k·p interpolation between the k-points) on 16 vCPUs (AMD EPYC).", "Together these used 6.9 vCPU-hours."]}}